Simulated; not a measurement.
{"formula": "Cu2HfTe2Se", "space_group": "C2/m", "property": "point defect", "of": {"defect": "Se on Te's site", "site": ["Te", "4i", 0.419, 0, 0.6294]}, "method": {"name": "r²SCAN supercell at one k-point, searched from several starting structures in PBEsol, corrected for its size, and set against HSE06's band edges", "program": "VASP 6.6.1, with our DFT code for the band edges and the permittivity, and pydefect 0.10.1 for the correction"}, "notes": ["An electron that might trap itself beside it wasn't sought. Only the nearest neighbours are listed, so longer bonds may be left out.", "The remaining notes are on the crystal's structure and ground state.", "r²SCAN puts Cu's and Ag's filled d levels too high, so such a compound's gap is typically 0.6 to 1.1 eV too narrow, and can close."], "structure": {"cell": {"a": 19.885, "b": 4.021, "c": 7.238, "beta": 98.39}, "sites": [["Cu", "4i", 0.0451, 0, 0.1569], ["Cu", "4i", 0.287, 0, 0.5761], ["Hf", "4i", 0.3579, 0, 0.9488], ["Te", "4i", 0.2498, 0, 0.2166], ["Te", "4i", 0.419, 0, 0.6294], ["Se", "4i", 0.083, 0, 0.854]], "relaxed_in": "r²SCAN", "starting_structure": "a calculated one from the Open Quantum Materials Database"}, "values": {"host_band_gap_eV": 0.89, "stable_charges": [0], "transition_levels": [], "formation_energy_with_fermi_level_at_valence_band_top_eV": {"0": 0.16}, "formation_energy_with_fermi_level_in_mid_gap_eV": 0.16, "growth_for_these_energies": {"favours_the_defect": "most", "chemical_potentials_from_elements_at_0_K_eV": {"Se": -0.99, "Te": -0.22}, "in_equilibrium_with": ["the phases into which the crystal would decompose, in its place", "elemental Cu", "solid Cu₇Te₄ from OQMD", "solid HfSe₂ from the Materials Project", "solid Cu₂HfTe₃ from the Materials Project"]}}, "ground_state": {"method": "r²SCAN", "program": "our DFT code", "energy_above_hull_meV_per_atom": 14, "magnetic_order": "none"}, "notes_on_the_results": {"notes": ["Charges from +2 to −2 were calculated, in a supercell of 48 atoms whose images lie 10.8 Å apart. There, at one mean-value k-point, away from Γ, VASP relaxed 16 defect structures with PBEsol, and then, with r²SCAN, the best at each charge that the defect held. A relaxation stops, often at its first step in the second functional, once it is predicted to gain under 4 meV more in the first or 8 meV in the second, and that gain is counted. One that runs out of steps may have up to 50 meV left. The size correction (after Kumagai and Oba) uses a static permittivity of 11 to 20 by axis. Of two sites it is on the one that is lowest at a charge of 0, by 0.32 eV in PBEsol. Its other charges were started only there, and on another site its levels may differ.", "Aligned by the mean electrostatic potential, HSE06's valence-band top lies 0.31 eV below r²SCAN's, and its conduction-band bottom 0.09 eV above r²SCAN's, whose gap is 0.49 eV with the supercell's settings. These values leave out spin–orbit coupling, which narrows the ground state's gap by 0.09 eV. Unless it is said below, a deep level stays put while those edges move, so its depth changes by that edge's shift.", "The defect is neutral at every Fermi level, with no level in the gap.", "At a charge of 0, it has 3 Cu at 2.43 to 2.48 Å and 1 Hf at 2.53 Å, where Te had 3 Cu at 2.58 Å and 1 Hf at 2.76 Å.", "These energies put the crystal 14 meV per atom above its competing phases of other formulas, which is within the functional's error, so it is taken as level with them, which narrows the chemical potentials' range or fixes them."], "on_the_method": {"known_error": "This sort of defect wasn't checked systematically, but donors' levels deeper than 0.1 eV were 0.4 eV from measured ones on average, and anion vacancies' 0.6 eV; formation energies were 0.5 eV off for Schottky and Frenkel pairs, nearly all in halides, and a like calculation of neutral oxygen vacancies was 0.8 eV off."}}, "run_times": {"this_property": ["Our DFT code, r²SCAN single point (12 atoms, 36 k-points): 14 s on 4 vCPUs (AMD EPYC).", "Our DFT code, HSE06 single point with band energies (12 atoms, 64 k-points, bands at 4 k-points): 6.8 min on 16 vCPUs (AMD EPYC).", "Our DFT code, HSE06 single point (12 atoms, 64 k-points): 3.2 min on 16 vCPUs (AMD EPYC).", "Our DFT code, r²SCAN single point with band energies (12 atoms, 80 k-points, bands at 4 k-points): 19 s on 4 vCPUs (AMD EPYC).", "Our DFT code, r²SCAN DFPT Γ-point phonons, permittivity and Born charges with their ground state (12 atoms, 135 k-points, 375-point k-mesh for the density and further k-points of its own for the field's response): 5.8 min on 16 vCPUs (AMD EPYC).", "pydefect, finite-size charge corrections, 12 runs: 2 to 4 s each on 4 vCPUs (Intel Xeon), summing to 29 s.", "Its runs, timed or not, include those on the perfect crystal, and any on an element, but not those behind its hull of competing phases."]}}